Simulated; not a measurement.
{"formula": "PuO2(SeO3)", "space_group": "P2_1/m", "property": "effective masses", "method": {"name": "r²SCAN+rVV10 without spin–orbit coupling or phonons, as the bare bands' conductivity masses, averaged over each edge's carriers at 300 K", "program": "The DFT code and BoltzTraP2 26.3.1"}, "notes": ["The layers lie in the ab plane.", "A carrier's mass is the harmonic mean over directions.", "The distance to the next band is the least at one k-point, among the states within 0.1 eV of the edge.", "A density-of-states mass is that of one band with both spins which would hold as many carriers.", "The moments are held in their order, which a real crystal may have lost at 300 K. Another order, even of nearly the same energy, can halve or double a heavy mass.", "Values are capped at 50 mₑ. A heavier mass is only rough, and the interpolation's noise can make it far too light.", "In reality an actinide's 5f bands are much changed by spin–orbit coupling and by correlation, which are left out, so the figures for any edge that is made of them are only a rough guide.", "Coordinates of k are in the reciprocal axes of the conventional cell.", "The remaining notes are on the crystal's structure and ground state.", "A partly filled 5f shell has several states in r²SCAN, and a calculation can end in one that is up to 0.1 eV per atom above the lowest, with another gap and another ranking of the magnetic orders.", "r²SCAN puts the filled 5f levels of plutonium too high and the empty ones too low, so the real gap may be much wider than r²SCAN's, as it was by 1.5 to 2 eV in our tests of three dioxides.", "r²SCAN+rVV10 can choose the wrong magnetic order, or give one to a crystal that really has none."], "caution": "Some of these results are doubtful; see the notes after them.", "values": {"electron_mass_mₑ": 22, "electron_masses_by_direction_mₑ": {"along a": 8.0, "along b": "over 50", "along c": "over 50"}, "electron_mass_within_layers_mₑ": 14, "electron_density_of_states_mass_mₑ": 14, "effective_density_of_conduction_states_at_300_K_per_cm3": 1.4e+21, "conduction_bottom_at": "Γ", "distance_to_the_next_conduction_band_of_its_spin_eV": 0.0, "distance_to_the_conduction_bottom_of_the_other_spin_eV": 0.39, "hole_mass_mₑ": 5.5, "hole_masses_by_direction_mₑ": {"at 4° from a": 3.8, "along b": 4.7, "at 4° from the normal to the ab plane": 14}, "hole_mass_within_layers_mₑ": 4.2, "hole_density_of_states_mass_mₑ": 3.9, "effective_density_of_valence_states_at_300_K_per_cm3": 1.9e+20, "valence_top_at": "zone-boundary point k = (0.5, 0, 0.5)", "distance_to_the_next_valence_band_of_its_spin_eV": 0.0, "distance_to_the_valence_top_of_the_other_spin_eV": 0.17}, "structure": {"cell": {"a": 4.245, "b": 9.157, "c": 5.276, "beta": 88.74}, "sites": [["Pu", "2a", 0, 0, 0], ["Se", "2e", 0.4277, 0.25, 0.6755], ["O", "2e", 1.0427, 0.25, 0.7809], ["O", "4f", -0.0193, 0.0943, 0.2862], ["O", "4f", 0.517, 0.1028, 0.8597]], "relaxed_in": "r²SCAN+rVV10", "starting_structure": "a guess, made by putting other elements into another crystal's structure, and relaxing or resizing it with learned potentials"}, "ground_state": {"method": "r²SCAN+rVV10", "program": "dft", "energy_above_hull_meV_per_atom": 0, "magnetic_order": "ferromagnetic", "kind_of_order_is_decided_in_this_method": false}, "notes_on_the_results": {"notes": ["Electrons, whose edge lies at Γ: 8.02 mₑ along a, 72 along b and 2700 along c, with a harmonic mean of 21.6. Within the layers the mass runs from 8.02 mₑ along a to 72 along b, with a harmonic mean of 14.4, or 13.8 with the heavier counted as 50. Their density-of-states mass, that of one band with both spins which would hold as many carriers as all their valleys do, is 14.4 mₑ. At the edge's own wavevector, the next band of its spin lies 0.04 eV higher. Among the states within 0.1 eV of the edge, that vertical distance falls to zero. The other spin's edge lies about 0.39 eV higher.", "HSE06 puts the valence top at zone-boundary point k = (0, 0, 0.5), so the holes' masses may differ from these.", "The gap of these bands, 1.38 eV, is well under HSE06's, 3.01, so their edges may be other states than the real ones, or have other shapes.", "The remaining notes are on the crystal's structure and ground state.", "The ground state's moments on plutonium are the spins alone, without the orbital moments that spin–orbit coupling brings. The real moments on plutonium, and their order, may be quite different, or they may vanish.", "The magnetic order is undecided, since the lowest states are too close to rank with confidence.", "The gap depends on the order: in r²SCAN+rVV10 and on the same k-points, another state, with opposed spins and no net moment, has a gap that is 0.09 eV wider."], "on_the_method": {"known_error": "We have no test on magnets or on bands as narrow as its electrons' and holes', whose masses depend strongly on the functional, and whose real carriers often hop as small polarons."}}, "run_times": {"this_property": ["r²SCAN+rVV10 single point with band energies, 6 runs (14 atoms, 192 k-points, spin-polarised): from 3.1 min (bands at 291 k-points) to 4.0 min (bands at 81 k-points) on 16 vCPUs (AMD EPYC), summing to 21 min.", "BoltzTraP2, band interpolation and Boltzmann transport (14 atoms, 14 bands, 416 irreducible k-points): 9 s on 4 vCPUs (Intel Xeon).", "Together these used 5.7 vCPU-hours."]}}